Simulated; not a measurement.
{"film": "amorphous In–Ga–Zn oxide (In:Ga:Zn = 1:3:6)", "defect": "an oxygen vacancy", "series": "Oxygen vacancies in amorphous In–Ga–Zn oxide (In:Ga:Zn = 1:3:6), from site to site", "method": "Plane-wave PAW DFT in our DFT code, at the one k-point (¼, ¼, ¼) and at the film's own fixed lattice. r²SCAN found the structures, with the middle of a smooth cutoff at 330 eV in the searches and then at 540 eV. HSE06, DD-PBE0 and HISS are single points at those structures, at 510 eV. DD-PBE0 has 1/ε∞ = 0.288 of exact exchange, by the film's calculated ε∞, and HISS is a double range-separated hybrid. An even number of electrons was relaxed without spin, and then tested for a lower magnetic state in r²SCAN, but in the hybrids only at saddles with a narrow gap. \"HSE06, relaxed\" is no single point, but has each structure converged again in HSE06. At each charge DFT relaxed starting structures about the site, and for a full shell that stayed there a learned potential proposed more. The lowest form at the site was taken, which needn't be the lowest in the cell. Where hops were searched, it then settled, step by step, into any lower minimum that it reaches with its electrons kept, either over less than 0.2 eV or, if that minimum is no hop away, by a way no higher than its lowest hop. Values are for the settled form unless they say otherwise. A vacancy lies at that O site of the perfect film which is left over when all O are matched to those by the least movement, so it can move while trapped electrons stay on some of the same metals. An ionised one often settles at another site, and its main level then includes that move. Annealing, which wasn't done, would let an ionised one find lower sites and the glass close up further about it, and so raise its levels. A formation energy has the Fermi level at the conduction edge, counts O from ½O₂ and H from ½H₂ at rest, and has Kumagai and Oba's correction for a charge's images. A level (q/q′) is the Fermi level at which those charges tie. Levels are counted from the same method's conduction edge in the perfect cell, with its atoms at rest, so a negative one is in the gap and a positive one in the band. That edge is at Γ, from a 2×2×2 mesh. Electrons that spread over more than a quarter of the atoms are the band's, and give no value. Atoms' shares and charges, lengths and harmonic wavenumbers are r²SCAN's. A free energy adds the ideal gas and three modes for each atom that comes or goes, and no other change in the film's vibrations or edges. To see whether the glass itself had relaxed, each full shell's form was undone, with any missing O put back in the best of up to 25 holes. A form one hop away wasn't, and may include such a gain. It's the end of one of the lowest few hops, and others may end lower. In, Ga and Zn count as bonded to O within 2.65, 2.35 and 2.5 Å, and to H within 2.45, 2.2 and 2.25. A bond to O is broken or made if it passes that by 0.15 Å on both sides. Coordinates are in Å from the O, the vacant site, the H or the middle of two H.", "film's_making": "The film is modelled by 8 cubic, periodic and stoichiometric cells of 154 atoms, with no surface and no hydrogen of their own. A learned potential cooled each from a melt, at 10 K/ps from 1,900 to 700 K, at no pressure. r²SCAN relaxed the cells to zero pressure, though a cube keeps a shear stress of about 1 GPa, and aged them: it put a vacancy (neutral, and +2) or a proton at each O, or a hydride beside each metal atom, relaxed, undid that and relaxed again, and kept any form that was over 0.04 eV lower with no O–O or metal–metal bond. A wider search can still find lower ones. A sputtered or ALD film isn't made so, and its structure may differ.", "known_errors": "At 34 sites r²SCAN's search was repeated with twice the effort and another seed. Of their 60 forms, 49 kept their energy within 0.05 eV. Seven came out lower, by up to 0.4 eV (about 30% of r²SCAN's gap), and four higher, by up to 0.75. Forms in five compositions were relaxed again in cells eight times as large, in r²SCAN at the lower cutoff and with no new search. Some bare vacancies then gave their electrons to the band, and fell by 0.4 to 1.5 eV (30% of r²SCAN's gap or more), so the small cell can hold forms that a film wouldn't. They were all three neutral ones whose filled level lay within 0.3 eV of the conduction edge, three of 13 from there to 0.7, and seven of nine at +1 within 0.6, but none of 13 deeper forms. With electrons kept at the defect, 39 levels moved by 0.05 eV (root mean square; 4% of that gap), and 81 formation energies by 0.06, but 20 others, in which more than five atoms move over 0.5 Å, by 0.18 (15%). At the same structures, 16 r²SCAN levels differed in VASP by 0.04 eV, and 40 formation energies by 0.07 (root mean squares; 3 and 5% of the gap). From each method's conduction edge, 29 levels lay on average 0.57 eV higher in r²SCAN than in the RPA with G₀W₀'s edge, and 0.40 higher in HSE06 (19 and 14% of G₀W₀'s gap). DD-PBE0's and HISS's differed from the RPA's by 2 and 5% of it (root mean squares), though their gaps are 17% wider. Where the ionised vacancy barely stays at its site, how far it settles depends on the search. ", "lab_check": "We found no measured thermodynamic level or formation energy of this defect in an amorphous film, so those and their trends with composition are unchecked. In crystalline ZnO, each method makes the vacancy deep, with no stable +1 charge, as is observed. Its filled level's depth there was 32% (1.0 eV) less than its absorption peak's energy in HSE06, which misses our bar of 0.8 eV, and 9 to 11% less in DD-PBE0 and HISS. With no bar set, 53 neutral vacancies' filled levels in amorphous InGaZnO₄ were compared with the mean optical depths of states in two sorts of transistor, which were put down to vacancies only by comparison with DFT. On average HSE06's were 17 and 31% too shallow, DD-PBE0's 36 and 13% too deep, and HISS's within 15%. HSE06's gap of amorphous InGaZnO₄ is 21% under measured ones, and DD-PBE0's and HISS's are 8 to 9% over.", "cell": {"atoms": "In7 Ga21 Zn42 O84", "side_Å": 12.38, "film's_density_g/cm³": 5.44}, "site": "cell 2, site 127 (GaZn3), an O that was chosen at random, apart from its cell's others", "that_O_in_the_perfect_film": {"its_metals_(and_how_many_O_each_has)": "Ga at 1.87 Å (4 O), Zn at 1.98 Å (4 O), Zn at 2.01 Å (4 O), Zn at 2.08 Å (4 O)", "Bader_charge_e": -1.31, "electron's_potential_energy_over_the_mean_at_O_eV": -0.23, "atoms_within_3.5_Å_xyz": "O 0.00 0.00 0.00; Ga -0.43 -0.30 1.80; Zn -1.26 1.25 -0.88; Zn 1.67 1.12 0.00; Zn -1.02 -1.47 -1.06; O -2.12 -0.90 1.70; O -0.01 1.21 2.66; O -2.54 -0.17 -1.50; O 2.96 -0.13 0.82; O -0.61 1.32 -2.73; O 0.39 -1.85 2.47; O 0.14 -1.87 -2.52; O -1.08 -3.11 -0.02; O -1.99 2.65 0.21; Zn 0.71 -3.12 0.92; O 1.14 3.07 0.58; O 2.13 1.99 -1.63; Zn -0.57 2.86 1.75; Zn 2.02 -1.86 -2.10"}, "cell's_gap_eV": {"r²SCAN": 1.45, "HSE06": 2.64, "DD-PBE0": 3.71, "HISS": 3.54, "HSE06, relaxed": 2.67}, "calculated_static_permittivity_in_the_correction": 11.7, "charges": [{"charge": "+2", "starting_structures": "29, of which 5 went to another place or bonding", "film's_change": {"furthest_move": "Zn by 1.06 Å", "move_over_0.5_Å": "2 Zn, 2 O and 2 Ga", "bonds_broken": "1 Ga–O and 3 Zn–O", "bonds_made": "2 Ga–O and 2 Zn–O"}, "atoms_within_3.5_Å_xyz": "Zn -1.57 0.98 -0.56; O -1.90 -0.21 1.17; Zn 1.96 1.38 0.13; O -0.67 1.26 -2.33; Ga -0.79 -0.33 2.64; O 0.19 1.18 2.53; O 0.32 -1.79 2.26; Zn 0.52 -2.84 0.62; O 2.93 -0.09 0.84; Zn -1.69 -1.97 -1.73; O 0.05 -1.91 -2.51; O -2.73 -0.19 -1.59; O 2.11 2.01 -1.65; O -2.01 2.66 0.30; O -1.25 -3.13 -0.21; Zn -0.55 2.83 1.78; O 1.20 3.15 0.60; Zn 0.05 -0.18 -3.43", "formation_energy_eV": {"r²SCAN": 4.12, "HSE06": 4.51, "DD-PBE0": 5.52, "HISS": 5.75, "HSE06, relaxed": 4.55}, "of_which_the_images'_correction_in_r²SCAN_eV": 0.48, "a_lower_form_one_hop_away": {"hop": "the vacancy moves", "barrier_in_r²SCAN_eV": 0.52, "formation_energy_eV": {"r²SCAN": 2.61, "HSE06": 2.78, "DD-PBE0": 3.68, "HISS": 3.57, "HSE06, relaxed": 2.82}}}, {"charge": "+1", "starting_structures": "5, of which 2 gave electrons to the conduction band", "trapped_electrons": {"of_the_highest_filled_level": "Zn with 2 O has 28% (and gains 0.38 e), Zn with 4 O has 17% (and gains 0.19 e)", "closest_of_those_metals": "Zn–Zn at 2.83 Å, against 3.06 in the perfect film"}, "film's_change": {"furthest_move": "O by 1.18 Å", "move_over_0.5_Å": "5 O and 2 Ga", "bonds_broken": "1 In–O, 1 Ga–O and 2 Zn–O", "bonds_made": "1 In–O, 2 Ga–O and 1 Zn–O"}, "trapped_electrons'_Kohn–Sham_level_eV": {"r²SCAN": -0.77, "HSE06": -1.36, "DD-PBE0": -2.32, "HISS": -1.92, "HSE06, relaxed": -1.35}, "formation_energy_eV": {"r²SCAN": 4.73, "HSE06": 4.92, "DD-PBE0": 5.5, "HISS": 5.88, "HSE06, relaxed": 4.94}, "of_which_the_images'_correction_in_r²SCAN_eV": 0.14}, {"charge": "0", "starting_structures": "35, of which 7 gave electrons to the conduction band", "trapped_electrons": {"of_the_highest_filled_level": "Ga with 3 O has 13% (and gains 0.61 e), Zn with 3 O has 13% (and gains 0.38 e), Zn with 3 O has 10% (and gains 0.27 e)", "closest_of_those_metals": "Ga–Zn at 2.64 Å, against 3.20 in the perfect film"}, "film's_change": {"furthest_move": "Zn by 0.44 Å"}, "atoms_within_3.5_Å_xyz": "Ga -0.34 -0.18 1.53; Zn -1.03 1.03 -0.72; Zn 1.50 1.12 0.05; Zn -1.29 -1.70 -1.33; O -2.04 -0.86 1.61; O -2.54 -0.19 -1.46; O -0.06 1.20 2.70; O 0.38 -1.77 2.36; O 2.87 -0.11 0.83; O -0.59 1.27 -2.64; O 0.13 -1.87 -2.54; O -1.97 2.55 0.18; Zn 0.67 -3.09 0.88; O 2.14 1.99 -1.54; O -1.12 -3.15 -0.08; O 1.10 3.12 0.62; Zn -0.60 2.85 1.78; Zn 2.03 -1.84 -2.08", "trapped_electrons'_Kohn–Sham_level_eV": {"r²SCAN": -1.12, "HSE06": -1.88, "DD-PBE0": -2.86, "HISS": -2.51, "HSE06, relaxed": -1.83}, "formation_energy_eV": {"r²SCAN": 4.15, "HSE06": 4.04, "DD-PBE0": 4.14, "HISS": 4.54, "HSE06, relaxed": 4.03}, "a_lower_form_one_hop_away": {"hop": "the vacancy moves", "barrier_in_r²SCAN_eV": 0.97, "formation_energy_eV": {"r²SCAN": 4.08, "HSE06": 3.93, "DD-PBE0": 4.06, "HISS": 4.52, "HSE06, relaxed": 3.92}}}], "level_(+2/0)_from_the_conduction_edge_eV": {"r²SCAN": 0.02, "HSE06": -0.24, "DD-PBE0": -0.69, "HISS": -0.6, "HSE06, relaxed": -0.26}, "that_level_with_the_lower_forms_one_hop_away_eV": {"r²SCAN": 0.74, "HSE06": 0.58, "DD-PBE0": 0.19, "HISS": 0.48, "HSE06, relaxed": 0.55}, "stable_charge_at_the_conduction_edge,_before_any_hop": {"r²SCAN": "+2", "HSE06": "0", "DD-PBE0": "0", "HISS": "0", "HSE06, relaxed": "0"}, "those_methods_agree_on_it": false, "levels_with_every_charge_at_the_chosen_site_eV": {"(+2/+1)": {"r²SCAN": 0.61, "HSE06": 0.41, "DD-PBE0": -0.02, "HISS": 0.13, "HSE06, relaxed": 0.39}, "(+1/0)": {"r²SCAN": -0.57, "HSE06": -0.88, "DD-PBE0": -1.36, "HISS": -1.33, "HSE06, relaxed": -0.91}}, "correlation_energy_U_there,_the_second_electron's_level_less_the_first's_eV": {"r²SCAN": -1.19, "HSE06": -1.29, "DD-PBE0": -1.33, "HISS": -1.47, "HSE06, relaxed": -1.3}, "repeats": [{"method": "Exact exchange with RPA correlation in our DFT code, on r²SCAN's orbitals, with a screening cutoff of 200 eV and at the same k-point and structures. The program warns of so coarse a mesh, but in one InGaZnO₄ cell a 2×2×2 one moved a level and two barriers by under 0.01 eV (about 1% of a barrier). The gap and the edge are G₀W₀'s, on r²SCAN, with a 2×2×2 mesh and a screening cutoff of 100 eV, and the images' correction is r²SCAN's.", "cell's_gap_eV": 3.18, "level_(+2/0)_from_the_conduction_edge_eV": -0.55}], "notes": ["In HSE06, DD-PBE0, HISS and relaxed HSE06, the other charge is the stable one after that hop."], "note_on_the_runs": "A run of rough relaxations has up to four, with the time of all and the steps of the longest.", "run_times": ["rough r²SCAN relaxations of a search, in our DFT code, 29 runs (153 to 154 atoms): 33 to 587 s each on 8 vCPUs (AMD EPYC, Intel Xeon).", "relaxations with a learned potential, and not DFT, 2 runs (153 atoms): 5 to 6 s each on one shared H100.", "r²SCAN relaxation and single point, in our DFT code, 3 runs (153 atoms): 161 to 187 s each on 8 vCPUs (AMD EPYC).", "single points in HSE06, DD-PBE0, HISS, with the search for lower states, in our DFT code, 3 runs (153 to 154 atoms): 33 to 34 s each on one H200.", "HSE06 relaxation and single point, in our DFT code, 2 runs (153 atoms): 20 to 43 s each on one H100.", "rough r²SCAN relaxations of a search, in our DFT code, 2 runs (153 atoms): 185 to 200 s each on 4 vCPUs (AMD EPYC).", "single points in HSE06, DD-PBE0, HISS, with the search for lower states, in our DFT code (153 atoms): 116 s on one H100.", "HSE06 relaxation and single point, in our DFT code, 2 runs (153 to 154 atoms): 19 to 37 s each on one H200.", "the molecule O₂ in each method, in our DFT code (2 atoms): 270 s on 8 vCPUs (AMD EPYC).", "r²SCAN force constants by finite differences, in our DFT code (154 atoms): 143 s on 8 vCPUs (AMD EPYC).", "single point with r²SCAN, then GW, in our DFT code (154 atoms): 29 s on one H200.", "single point with r²SCAN, then the RPA, in our DFT code, 2 runs (153 atoms): 65 to 68 s each on one H200.", "r²SCAN relaxation and single point, in our DFT code (154 atoms): 11 s on one H200.", "single points in r²SCAN, HSE06, DD-PBE0, HISS, with the search for lower states, in our DFT code (154 atoms): 103 s on one H200.", "single points in HSE06, with the search for lower states, in our DFT code (154 atoms): 30 s on one H200."]}